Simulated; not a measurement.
{"series": "exchange with a surface group, as the face changes (reaction: Si₂H₆(g) + Cl* → SiH₃* + SiH₃Cl(g); crystal: Ge; cover of the other sites: Cl; at a surface Ge atom)", "what_changes": "the face", "about": "These values are gathered from the members' own records, and the series may have further members that aren't given here. A pair of members is compared in the methods that have both. The methods disagree on it if two put it in opposite orders, each by more than any stated margin, and it's otherwise too close to tell if one is within that margin. Signs are counted likewise. A percentage is null where the mean size is within the margin. Agreement between methods doesn't show that they're right.", "quantities": [{"quantity": "the adsorption energy, in eV", "methods_and_checks": ["Plane-wave PAW DFT on slabs in the DFT code, with no zero-point terms. A learned potential proposed the structures, r²SCAN+rVV10 converged them, and any other method is a single point on those. This sort of step hasn't been checked against measurements. Where 17 of our saddles' energies from the gas were set against experiments, mostly for small molecules on silicon and metals, r²SCAN+rVV10 was off by 0.38 eV on average (70% of their mean size), and too low in 16. On the same structures the error was 0.30 eV (55%) in rev-vdW-DF2, 0.28 eV (51%) in RPBE. RPBE has no dispersion term, so can put a state that dispersion binds, as it does a large adsorbed molecule, far too high. The methods' agreement is therefore also counted without it."], "members": [{"member": "(001)-2×1", "r²SCAN+rVV10": -0.23, "HSE06-D3(BJ)": -0.3, "rev-vdW-DF2": -0.21, "RPBE": 0.16, "ωB97M-V": -0.27}, {"member": "(110)", "r²SCAN+rVV10": -0.29, "HSE06-D3(BJ)": -0.29, "rev-vdW-DF2": -0.37, "RPBE": 0.12, "ωB97M-V": -0.31}, {"member": "(111)", "r²SCAN+rVV10": -0.18, "HSE06-D3(BJ)": -0.25, "rev-vdW-DF2": -0.18, "RPBE": 0.17}], "agreement": {"margin": 0.03, "all methods but RPBE": {"on_each_member's_sign": {"agree": 3, "disagree": 0}, "on_each_pair's_order": {"agree": 1, "disagree": 0, "too_close_to_tell": 2}}, "all methods": {"on_each_member's_sign": {"agree": 0, "disagree": 3}, "on_each_pair's_order": {"agree": 1, "disagree": 0, "too_close_to_tell": 2}}, "HSE06-D3(BJ) against r²SCAN+rVV10": {"on_each_member's_sign": {"agree": 3, "disagree": 0}, "on_each_pair's_order": {"agree": 2, "disagree": 0, "too_close_to_tell": 1}, "mean_difference": -0.0467, "mean_absolute_difference_as_percent_of_the_mean_size": 20.0, "mean_absolute_difference_in_changes_between_members_as_percent_of_their_mean_size": 63.6}, "rev-vdW-DF2 against r²SCAN+rVV10": {"on_each_member's_sign": {"agree": 3, "disagree": 0}, "on_each_pair's_order": {"agree": 2, "disagree": 0, "too_close_to_tell": 1}, "mean_difference": -0.02, "mean_absolute_difference_as_percent_of_the_mean_size": 14.3, "mean_absolute_difference_in_changes_between_members_as_percent_of_their_mean_size": 90.9}, "ωB97M-V against r²SCAN+rVV10": {"on_each_member's_sign": {"agree": 2, "disagree": 0}, "on_each_pair's_order": {"agree": 1, "disagree": 0}, "mean_difference": -0.03, "mean_absolute_difference_as_percent_of_the_mean_size": 11.5, "mean_absolute_difference_in_changes_between_members_as_percent_of_their_mean_size": 33.3}, "RPBE against r²SCAN+rVV10": {"on_each_member's_sign": {"agree": 0, "disagree": 3}, "on_each_pair's_order": {"agree": 2, "disagree": 0, "too_close_to_tell": 1}, "mean_difference": 0.383, "mean_absolute_difference_as_percent_of_the_mean_size": 164.3, "mean_absolute_difference_in_changes_between_members_as_percent_of_their_mean_size": 54.5}}}, {"quantity": "the reaction energy, in eV", "methods_and_checks": ["Plane-wave PAW DFT on slabs in the DFT code, with no zero-point terms. A learned potential proposed the structures, r²SCAN+rVV10 converged them, and any other method is a single point on those. This sort of step hasn't been checked against measurements. Where 17 of our saddles' energies from the gas were set against experiments, mostly for small molecules on silicon and metals, r²SCAN+rVV10 was off by 0.38 eV on average (70% of their mean size), and too low in 16. On the same structures the error was 0.30 eV (55%) in rev-vdW-DF2, 0.28 eV (51%) in RPBE. RPBE has no dispersion term, so can put a state that dispersion binds, as it does a large adsorbed molecule, far too high. The methods' agreement is therefore also counted without it."], "members": [{"member": "(001)-2×1", "r²SCAN+rVV10": -0.75, "HSE06-D3(BJ)": -0.8, "rev-vdW-DF2": -0.71, "RPBE": -0.53, "ωB97M-V": -0.88}, {"member": "(110)", "r²SCAN+rVV10": -0.84, "HSE06-D3(BJ)": -0.8, "rev-vdW-DF2": -0.93, "RPBE": -0.62, "ωB97M-V": -0.96}, {"member": "(111)", "r²SCAN+rVV10": -0.76, "HSE06-D3(BJ)": -0.81, "rev-vdW-DF2": -0.74, "RPBE": -0.52}], "agreement": {"margin": 0.03, "all methods but RPBE": {"on_each_member's_sign": {"agree": 3, "disagree": 0}, "on_each_pair's_order": {"agree": 0, "disagree": 0, "too_close_to_tell": 3}}, "all methods": {"on_each_member's_sign": {"agree": 3, "disagree": 0}, "on_each_pair's_order": {"agree": 0, "disagree": 0, "too_close_to_tell": 3}}, "HSE06-D3(BJ) against r²SCAN+rVV10": {"on_each_member's_sign": {"agree": 3, "disagree": 0}, "on_each_pair's_order": {"agree": 0, "disagree": 0, "too_close_to_tell": 3}, "mean_difference": -0.02, "mean_absolute_difference_as_percent_of_the_mean_size": 6.0, "mean_absolute_difference_in_changes_between_members_as_percent_of_their_mean_size": 100.0}, "rev-vdW-DF2 against r²SCAN+rVV10": {"on_each_member's_sign": {"agree": 3, "disagree": 0}, "on_each_pair's_order": {"agree": 2, "disagree": 0, "too_close_to_tell": 1}, "mean_difference": -0.01, "mean_absolute_difference_as_percent_of_the_mean_size": 6.4, "mean_absolute_difference_in_changes_between_members_as_percent_of_their_mean_size": 144.4}, "ωB97M-V against r²SCAN+rVV10": {"on_each_member's_sign": {"agree": 2, "disagree": 0}, "on_each_pair's_order": {"agree": 1, "disagree": 0}, "mean_difference": -0.125, "mean_absolute_difference_as_percent_of_the_mean_size": 15.7, "mean_absolute_difference_in_changes_between_members_as_percent_of_their_mean_size": 11.1}, "RPBE against r²SCAN+rVV10": {"on_each_member's_sign": {"agree": 3, "disagree": 0}, "on_each_pair's_order": {"agree": 2, "disagree": 0, "too_close_to_tell": 1}, "mean_difference": 0.227, "mean_absolute_difference_as_percent_of_the_mean_size": 28.9, "mean_absolute_difference_in_changes_between_members_as_percent_of_their_mean_size": 22.2}}}]}